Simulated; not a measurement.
{"fragment": "N", "formula": "N", "covered_by": "Cl*, 6 in the cell, or 5.9 a nm²", "face": "Ru(0001)", "about": "Part of a network of reactions for the thermal atomic layer deposition of Ru on itself. The slab was cut from the crystal at rev-vdW-DF2's lattice (a = 2.711, c = 4.276 Å), and is 6.4 Å thick, with its lowest 50% of atoms held. In rev-vdW-DF2's tests of this slab with Cl, CO and an adatom, a finer k-mesh than the energies' moved an energy of adsorption by up to 0.01 eV (0.5%), a wider cell (where the site was the same) by 0.01 eV (0.6%), and more held layers by 0.07 eV (3.3%), where the percentages are of those energies' mean size.", "method": "Plane-wave PAW DFT in our DFT code. rev-vdW-DF2 made the structures and vibrations, from starts that learned potentials proposed, and r²SCAN+rVV10, optB88-vdW and RPBE are single points on those structures. optB88-vdW is close kin to rev-vdW-DF2, so their agreement shows little. RPBE has no dispersion, so it binds large fragments too weakly, to the slab and to each other. A star marks what is adsorbed. Energies are electronic, with no zero-point energy unless they say so. PET-MAD ran with D3 dispersion. The slab is Ru64, with its lowest 32 atoms held, in a cell of 1.02 nm² by 22.5 Å, with a dipole correction. Its k-mesh is 2×2 shifted for structures and 3×3 shifted for energies, which are extrapolated from a Gaussian smearing of 0.2 eV. Each energy had a search for lower electronic states. rev-vdW-DF2's also tested for a magnet, and the other methods have spin only where it found one. In a bond or a structure the slab's atoms are marked (s) and the layer's (l), and z is from the slab's highest atom under the layer alone. Atoms count as bonded within 1.22 times the sum of their covalent radii plus 0.1 Å, and hollows of different stacking aren't told apart. Wavenumbers are with the slab held still, so by the reduced mass the stretch of a bond to one of its atoms is too low, by up to about half where that atom is much the lighter. The layer is held still too, so the stretch of a heavy atom's bond to one of its light atoms can be several times too low. The layer's copies are spectators, and whatever the equation names is added to them. Every structure has that same count, which stay whole on the slab but are arranged anew, and its energy is taken against the layer alone, as its own search arranged it, which needn't be the lowest way. What is added can squeeze the spectators into the rest of a small cell, which can cost more than on a wide face at this coverage. Only a metal atom that is added, bare or in a complex, may bond to spectators, and not if one of its ligands is their like. Any other bond to one counts as another species, and so as another step. Whether such a layer would form, or last at a process's temperature, isn't tested here.", "the_layer_alone_in_rev-vdW-DF2": {"copies_by_their_bonds": {"Cl to 3 Ru": 4, "Cl to 2 Ru": 2}}, "known_errors": ["Against 9 binding energies of H, O and small molecules on Ru, Rh and Ir, derived from measurements, the mean absolute error was 0.33 eV (29% of the mean size) in rev-vdW-DF2, 0.49 (43%) in r²SCAN+rVV10, 0.33 (29%) in optB88-vdW and 0.29 (25%) in RPBE. In rev-vdW-DF2, all of them were too strong. RPBE's error is mostly that of NH₃ and two alkanes, which it binds too weakly or not at all. In rev-vdW-DF2, 7 differences between them of over 0.2 eV (0.61 on average) were 25% off, and 100% had the right sign. So rev-vdW-DF2 missed our pass mark (0.2 eV and 25%, with differences under 50% off and 85% right in sign). Trends between faces are barely tested. No measured case had a halogen, a precursor or a large ligand, or was on Mo or a compound.", "That check is of clean faces. Among spectators only two values were checked, water's binding among O on Ru and CO's barrier to burning among O on Rh (with 0.44 of a layer, against the measured 0.5), and the mean absolute error was 0.18 eV (20% of the mean size) in rev-vdW-DF2, 0.33 (37%) in r²SCAN+rVV10, 0.18 (21%) in optB88-vdW and 0.27 (30%) in RPBE. These are too few for a pass.", "A lower arrangement may exist. A fragment that is no step's reactant has seldom had such a start.", "Of 161 random states and tops on covered faces, a search twice as long from another seed found one lower by over 0.1 eV for 29 (18%), by 1.12 eV at most, and only a higher one for 25. It found one for 1 of the 2 that had none.", "In 14 random cases with no spin in the narrower cells, VASP's r²SCAN+rVV10 gave the saddles' heights over their two ends within 0.008 eV of this program's on average (1.0% of their mean size), and 0.04 eV at worst."], "search": "The learned potential PET-MAD relaxed 72 starts, and then 32 changes to the lowest. Some were set aside, as it bonded to a spectator (1 start). Another learned potential relaxed the lowest again. DFT relaxed 5 of the proposed structures.", "reaction": "NH3(g) → N* + 1.5 H2(g)", "its_energy_eV": {"covered": {"rev-vdW-DF2": 0.18, "r²SCAN+rVV10": 0.24, "optB88-vdW": 0.13, "RPBE": 0.59, "range": "0.46 eV, 161% of their mean size (0.11 eV without RPBE)", "signs": "agree"}, "clean": {"rev-vdW-DF2": -0.37, "r²SCAN+rVV10": -0.38, "optB88-vdW": -0.38, "RPBE": 0.05}}, "rise_from_the_clean_face_eV": {"rev-vdW-DF2": 0.55, "r²SCAN+rVV10": 0.62, "optB88-vdW": 0.51, "RPBE": 0.54, "range": "0.11 eV, 20% of their mean size (0.11 eV without RPBE)", "signs": "agree"}, "in_rev-vdW-DF2": {"bonded": "N to 3 Ru", "bonded_on_the_clean_face": "N to 3 Ru", "bonds_to_the_slab_Å": {"N1–Ru(s)": [1.87, 1.93, 1.95]}, "bader_charge_e": -0.83, "work_function_eV": {"the_layer_alone": 5.26, "with_it": 5.4}, "wavenumbers_cm-1": "481 500 569", "to_the_nearest_spectators_Å": ["N1–Cl(l) 3.26", "N1–Cl(l) 3.42", "N1–Cl(l) 4.25"], "structure_Å": "N1 0.00 0.00 1.06; Ru(s) -1.45 -0.86 0.09; Ru(s) 1.39 -0.90 0.06; Ru(s) -0.01 1.56 0.03; Cl(l) -2.94 -0.97 2.09; Cl(l) 2.77 -1.80 1.96; Cl(l) -2.80 3.08 1.92"}, "run_times": ["a search for a fragment's layers with the learned potential PET-MAD (77 atoms): 969 s on 16 vCPUs (AMD EPYC).", "anneals by molecular dynamics, and relaxations with a learned potential, and not DFT (70 atoms): 92 s on one shared H100.", "relaxations with a learned potential, and not DFT, 2 runs (70 to 71 atoms): 1 to 2 s each on one shared H100.", "rev-vdW-DF2 relaxation of a slab in our DFT code, 9 runs (70 to 71 atoms): 33 to 178 s each on 16 vCPUs (AMD EPYC, Intel Xeon).", "rev-vdW-DF2 single point on a slab in our DFT code, with a search for lower electronic states, 3 runs (70 to 71 atoms): 41 to 502 s each on 16 vCPUs (AMD EPYC, Intel Xeon).", "a search for a fragment's poses with the learned potential PET-MAD (65 atoms): 30 s on 16 vCPUs (AMD EPYC).", "a search for a fragment's poses among spectators with the learned potential PET-MAD (71 atoms): 181 s on 16 vCPUs (AMD EPYC).", "r²SCAN+rVV10 single point on a slab in our DFT code, with a search for lower electronic states, 2 runs (70 to 71 atoms): 140 to 159 s each on 16 vCPUs (AMD EPYC, Intel Xeon).", "optB88-vdW single point on a slab in our DFT code, with a search for lower electronic states, 2 runs (70 to 71 atoms): 43 to 136 s each on 16 vCPUs (AMD EPYC, Intel Xeon).", "RPBE single point on a slab in our DFT code, with a search for lower electronic states, 2 runs (70 to 71 atoms): 26 to 41 s each on 16 vCPUs (AMD EPYC).", "rev-vdW-DF2 force constants of an adsorbate by finite differences in our DFT code (71 atoms): 67 s on 16 vCPUs (AMD EPYC)."]}